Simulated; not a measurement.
{"formula": "SrPtSn", "space_group": "P-62m", "property": "plasma frequency and Fermi velocity", "method": {"name": "r²SCAN", "program": "The DFT code and BoltzTraP2 26.3.1", "known_error": "In our tests on 28 metals, its plasma frequencies missed the measured ones by 13% in the median and were mostly too high, most of all in the magnets Fe and FeSn, at 1.7 and 2.6 times the measured."}, "notes": ["BoltzTraP2 interpolated the bands from 528 irreducible k-points. The sums over the Fermi surface are at 300 K, without spin–orbit coupling. The plasma frequency is Drude's, unscreened. All electrons are taken to have one mean free path λ, which isn't calculated. Correlations that make electrons heavier are left out."], "structure": {"cell": {"a": 7.6, "c": 4.339}, "sites": [["Sr", "3f", 0.4153, 0, 0], ["Pt", "1a", 0, 0, 0], ["Pt", "2d", "1/3", "2/3", 0.5], ["Sn", "3g", 0.7536, 0, 0.5]], "relaxed_in": "r²SCAN", "starting_structure": "a calculated one from the Alexandria database"}, "values": {"plasma_frequency_eV": 3.75, "rms_fermi_velocity_1e5_m_per_s": 5.78, "resistivity_times_mean_free_path_1e-16_ohm_m2": 22.2, "lowest_plasma_frequency_eV": 3.12, "highest_plasma_frequency_eV": 4.02, "resistivity_times_mean_free_path_along_best_axis_1e-16_ohm_m2": 20.8, "resistivity_times_mean_free_path_along_worst_axis_1e-16_ohm_m2": 25.5}, "ground_state": {"method": "r²SCAN", "program": "dft", "energy_above_hull_meV_per_atom": 52, "magnetic_order": "none"}, "notes_on_the_results": {"notes": ["The plasma frequency is 4.02 eV in the ab plane and 3.12 along c, with a root mean square of 3.75. On their own k-mesh, these sums have 0.39 states per eV and atom at the Fermi level.", "The resistivity times λ is 20.8 × 10⁻¹⁶ Ω m² in the ab plane and 25.5 along c, with a harmonic mean of 22.2.", "The remaining notes are on the crystal's structure and ground state.", "The crystal lies 52 meV per atom above another structure of this formula, a measured one (COD 1535520) in space group Pnma."]}, "run_times": {"this_property": ["r²SCAN single point with band energies, 2 runs (9 atoms, 243 k-points): 36 s (bands at 42 k-points) and 37 s (bands at 96 k-points) on 4 vCPUs (Intel Xeon).", "r²SCAN single point with band energies, 5 runs (9 atoms, 243 k-points): from 20 s (bands at 320 k-points) to 33 s (bands at 528 k-points) on 16 vCPUs (Intel Xeon), summing to 2.2 min.", "BoltzTraP2, band interpolation and Boltzmann transport, 4 runs (9 atoms, 5 bands): from 6 s (96 irreducible k-points) to 12 s (528 irreducible k-points) on 4 vCPUs (Intel Xeon), summing to 34 s.", "Together these used 42 vCPU-minutes."]}}